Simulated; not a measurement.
{"series": "Core levels after adsorption of SiCl4 on hydroxylated crystalline oxides", "what_changes": "the oxide", "about": "These values are gathered from the members' own records, and the series may have further members that aren't given here. A pair of members is compared in the methods that have both. The methods disagree on it if two put it in opposite orders, each by more than any stated margin, and it's otherwise too close to tell if one is within that margin. Signs are counted likewise. A percentage is null where the mean size is within the margin. Agreement between methods doesn't show that they're right.", "quantities": [{"quantity": "Si 2p3/2 binding energy from the clean face's vacuum level, in eV", "methods_and_checks": ["Plane-wave PAW DFT in VASP 6.6.1, as the difference of total energies with and without a core hole, corrected on a surface for the hole's periodic images. Each functional takes the same structure, which r²SCAN+rVV10 in our DFT code relaxed, mostly from a learned potential's proposal. Each element's binding energies are tied to one measured line, so the functionals' agreement on their size shows little, and it's their changes between members that test them. The runs have a frozen core, and on our test molecules r²SCAN's 2p shifts of Al, Si, P and S were on average 6 to 7% larger than all-electron PySCF's, by up to 0.6 eV, and some metals' were off by as large a share or more. A small shift whose initial- and final-state parts nearly cancel can be off by a larger one. A member with unlike atoms of an element gives the sort that its note names. Unless the quantity names an element, that atom can be of another element from one member to the next, as the one that binds comes first. Outside metals each face has its own zero, its vacuum level, so a change of binding energy between faces includes that of their potentials, and spectra wouldn't show it as it stands. Members can differ in their site and coverage, and their own records have the known errors."], "members": [{"member": "hydroxylated MgO(111), with 13.1 bridging OH per nm²", "note": "2p3/2 of Si in SiCl4, bonded to 4 Cl, and to O of the surface; its sort is unchecked against measurements", "r²SCAN": 106.33, "HSE06": 106.38, "PBEsol": 106.12}, {"member": "hydroxylated anatase TiO₂(001), with 4.7 terminal OH per nm²", "note": "2p3/2 of Si in SiCl4, bonded to 4 Cl, and to O of the surface; its sort is unchecked against measurements", "r²SCAN": 108.79, "HSE06": 108.96, "PBEsol": 108.49}, {"member": "hydroxylated monoclinic ZrO₂(-111), with 4.5 bridging OH per nm²", "note": "2p3/2 of Si in SiCl4, bonded to 4 Cl, and to 2 O of the surface; its own record has a doubt; its sort is unchecked against measurements", "r²SCAN": 107.76, "HSE06": 107.88, "PBEsol": 107.53}, {"member": "hydroxylated monoclinic HfO₂(-111), with 2.3 terminal OH and 2.3 bridging OH per nm²", "note": "2p3/2 of Si in SiCl4, bonded to 4 Cl, and to O of the surface; its own record has a doubt; its sort is unchecked against measurements", "r²SCAN": 108.86, "HSE06": 108.98, "PBEsol": 108.58}], "agreement": {"margin": 0.1, "all methods": {"on_each_member's_sign": {"agree": 4, "disagree": 0}, "on_each_pair's_order": {"agree": 5, "disagree": 0, "too_close_to_tell": 1}}, "HSE06 against r²SCAN": {"on_each_member's_sign": {"agree": 4, "disagree": 0}, "on_each_pair's_order": {"agree": 5, "disagree": 0, "too_close_to_tell": 1}, "mean_difference": 0.115, "mean_absolute_difference_as_percent_of_the_mean_size": 0.1, "mean_absolute_difference_in_changes_between_members_as_percent_of_their_mean_size": 4.2}, "PBEsol against r²SCAN": {"on_each_member's_sign": {"agree": 4, "disagree": 0}, "on_each_pair's_order": {"agree": 5, "disagree": 0, "too_close_to_tell": 1}, "mean_difference": -0.255, "mean_absolute_difference_as_percent_of_the_mean_size": 0.2, "mean_absolute_difference_in_changes_between_members_as_percent_of_their_mean_size": 3.7}}}, {"quantity": "shift from free SiCl4's Si bonded to 4 Cl, in eV", "methods_and_checks": ["Plane-wave PAW DFT in VASP 6.6.1, as the difference of total energies with and without a core hole, corrected on a surface for the hole's periodic images. Each functional takes the same structure, which r²SCAN+rVV10 in our DFT code relaxed, mostly from a learned potential's proposal. Each element's binding energies are tied to one measured line, so the functionals' agreement on their size shows little, and it's their changes between members that test them. The runs have a frozen core, and on our test molecules r²SCAN's 2p shifts of Al, Si, P and S were on average 6 to 7% larger than all-electron PySCF's, by up to 0.6 eV, and some metals' were off by as large a share or more. A small shift whose initial- and final-state parts nearly cancel can be off by a larger one. A member with unlike atoms of an element gives the sort that its note names. Unless the quantity names an element, that atom can be of another element from one member to the next, as the one that binds comes first. Outside metals each face has its own zero, its vacuum level, so a change of binding energy between faces includes that of their potentials, and spectra wouldn't show it as it stands. Members can differ in their site and coverage, and their own records have the known errors."], "members": [{"member": "hydroxylated MgO(111), with 13.1 bridging OH per nm²", "note": "2p3/2 of Si in SiCl4, bonded to 4 Cl, and to O of the surface; counted from free SiCl4's Si bonded to 4 Cl; its sort is unchecked against measurements", "r²SCAN": -3.87, "HSE06": -3.9, "PBEsol": -3.87}, {"member": "hydroxylated anatase TiO₂(001), with 4.7 terminal OH per nm²", "note": "2p3/2 of Si in SiCl4, bonded to 4 Cl, and to O of the surface; counted from free SiCl4's Si bonded to 4 Cl; its sort is unchecked against measurements", "r²SCAN": -1.41, "HSE06": -1.32, "PBEsol": -1.49}, {"member": "hydroxylated monoclinic ZrO₂(-111), with 4.5 bridging OH per nm²", "note": "2p3/2 of Si in SiCl4, bonded to 4 Cl, and to 2 O of the surface; counted from free SiCl4's Si bonded to 4 Cl; its own record has a doubt; its sort is unchecked against measurements", "r²SCAN": -2.44, "HSE06": -2.39, "PBEsol": -2.45}, {"member": "hydroxylated monoclinic HfO₂(-111), with 2.3 terminal OH and 2.3 bridging OH per nm²", "note": "2p3/2 of Si in SiCl4, bonded to 4 Cl, and to O of the surface; counted from free SiCl4's Si bonded to 4 Cl; its own record has a doubt; its sort is unchecked against measurements", "r²SCAN": -1.34, "HSE06": -1.3, "PBEsol": -1.4}], "agreement": {"margin": 0.1, "all methods": {"on_each_member's_sign": {"agree": 4, "disagree": 0}, "on_each_pair's_order": {"agree": 5, "disagree": 0, "too_close_to_tell": 1}}, "HSE06 against r²SCAN": {"on_each_member's_sign": {"agree": 4, "disagree": 0}, "on_each_pair's_order": {"agree": 5, "disagree": 0, "too_close_to_tell": 1}, "mean_difference": 0.0375, "mean_absolute_difference_as_percent_of_the_mean_size": 2.3, "mean_absolute_difference_in_changes_between_members_as_percent_of_their_mean_size": 4.3}, "PBEsol against r²SCAN": {"on_each_member's_sign": {"agree": 4, "disagree": 0}, "on_each_pair's_order": {"agree": 5, "disagree": 0, "too_close_to_tell": 1}, "mean_difference": -0.0375, "mean_absolute_difference_as_percent_of_the_mean_size": 1.7, "mean_absolute_difference_in_changes_between_members_as_percent_of_their_mean_size": 3.4}}}, {"quantity": "Cl 2p3/2 binding energy from the clean face's vacuum level, in eV", "methods_and_checks": ["Plane-wave PAW DFT in VASP 6.6.1, as the difference of total energies with and without a core hole, corrected on a surface for the hole's periodic images. Each functional takes the same structure, which r²SCAN+rVV10 in our DFT code relaxed, mostly from a learned potential's proposal. Each element's binding energies are tied to one measured line, so the functionals' agreement on their size shows little, and it's their changes between members that test them. The runs have a frozen core, and on our test molecules r²SCAN's 2p shifts of Al, Si, P and S were on average 6 to 7% larger than all-electron PySCF's, by up to 0.6 eV, and some metals' were off by as large a share or more. A small shift whose initial- and final-state parts nearly cancel can be off by a larger one. A member with unlike atoms of an element gives the sort that its note names. Unless the quantity names an element, that atom can be of another element from one member to the next, as the one that binds comes first. Outside metals each face has its own zero, its vacuum level, so a change of binding energy between faces includes that of their potentials, and spectra wouldn't show it as it stands. Members can differ in their site and coverage, and their own records have the known errors."], "members": [{"member": "hydroxylated MgO(111), with 13.1 bridging OH per nm²", "note": "2p3/2 of Cl in SiCl4, bonded to Si; the mean of 2 at 201.43 and 2 at 202.28 in r²SCAN; its sort is unchecked against measurements", "r²SCAN": 201.86, "HSE06": 201.8, "PBEsol": 201.92}, {"member": "hydroxylated anatase TiO₂(001), with 4.7 terminal OH per nm²", "note": "2p3/2 of Cl in SiCl4, bonded to Si, and to Ti of the surface; its sort is unchecked against measurements", "r²SCAN": 204.7, "HSE06": 204.78, "PBEsol": 204.66}, {"member": "hydroxylated monoclinic ZrO₂(-111), with 4.5 bridging OH per nm²", "note": "2p3/2 of Cl in SiCl4, bonded to Si, and to Zr of the surface; its own record has a doubt; its sort is unchecked against measurements", "r²SCAN": 203.27, "HSE06": 203.28, "PBEsol": 203.31}, {"member": "hydroxylated monoclinic HfO₂(-111), with 2.3 terminal OH and 2.3 bridging OH per nm²", "note": "2p3/2 of Cl in SiCl4, bonded to Si, and to Hf of the surface; the mean of 1 at 204.16 and 1 at 204.93 in r²SCAN; its own record has a doubt; its sort is unchecked against measurements", "r²SCAN": 204.54, "HSE06": 204.55, "PBEsol": 204.52}], "agreement": {"margin": 0.1, "all methods": {"on_each_member's_sign": {"agree": 4, "disagree": 0}, "on_each_pair's_order": {"agree": 6, "disagree": 0}}, "HSE06 against r²SCAN": {"on_each_member's_sign": {"agree": 4, "disagree": 0}, "on_each_pair's_order": {"agree": 6, "disagree": 0}, "mean_difference": 0.01, "mean_absolute_difference_as_percent_of_the_mean_size": 0.0, "mean_absolute_difference_in_changes_between_members_as_percent_of_their_mean_size": 4.3}, "PBEsol against r²SCAN": {"on_each_member's_sign": {"agree": 4, "disagree": 0}, "on_each_pair's_order": {"agree": 6, "disagree": 0}, "mean_difference": 0.01, "mean_absolute_difference_as_percent_of_the_mean_size": 0.0, "mean_absolute_difference_in_changes_between_members_as_percent_of_their_mean_size": 3.7}}}, {"quantity": "shift from free SiCl4's Cl bonded to Si, in eV", "methods_and_checks": ["Plane-wave PAW DFT in VASP 6.6.1, as the difference of total energies with and without a core hole, corrected on a surface for the hole's periodic images. Each functional takes the same structure, which r²SCAN+rVV10 in our DFT code relaxed, mostly from a learned potential's proposal. Each element's binding energies are tied to one measured line, so the functionals' agreement on their size shows little, and it's their changes between members that test them. The runs have a frozen core, and on our test molecules r²SCAN's 2p shifts of Al, Si, P and S were on average 6 to 7% larger than all-electron PySCF's, by up to 0.6 eV, and some metals' were off by as large a share or more. A small shift whose initial- and final-state parts nearly cancel can be off by a larger one. A member with unlike atoms of an element gives the sort that its note names. Unless the quantity names an element, that atom can be of another element from one member to the next, as the one that binds comes first. Outside metals each face has its own zero, its vacuum level, so a change of binding energy between faces includes that of their potentials, and spectra wouldn't show it as it stands. Members can differ in their site and coverage, and their own records have the known errors."], "members": [{"member": "hydroxylated MgO(111), with 13.1 bridging OH per nm²", "note": "2p3/2 of Cl in SiCl4, bonded to Si; the mean of 2 at -5.29 and 2 at -4.44 in r²SCAN; counted from free SiCl4's Cl bonded to Si; its sort is unchecked against measurements", "r²SCAN": -4.86, "HSE06": -4.92, "PBEsol": -4.78}, {"member": "hydroxylated anatase TiO₂(001), with 4.7 terminal OH per nm²", "note": "2p3/2 of Cl in SiCl4, bonded to Si, and to Ti of the surface; counted from free SiCl4's Cl bonded to Si; its sort is unchecked against measurements", "r²SCAN": -2.02, "HSE06": -1.94, "PBEsol": -2.03}, {"member": "hydroxylated monoclinic ZrO₂(-111), with 4.5 bridging OH per nm²", "note": "2p3/2 of Cl in SiCl4, bonded to Si, and to Zr of the surface; counted from free SiCl4's Cl bonded to Si; its own record has a doubt; its sort is unchecked against measurements", "r²SCAN": -3.44, "HSE06": -3.44, "PBEsol": -3.39}, {"member": "hydroxylated monoclinic HfO₂(-111), with 2.3 terminal OH and 2.3 bridging OH per nm²", "note": "2p3/2 of Cl in SiCl4, bonded to Si, and to Hf of the surface; the mean of 1 at -2.56 and 1 at -1.79 in r²SCAN; counted from free SiCl4's Cl bonded to Si; its own record has a doubt; its sort is unchecked against measurements", "r²SCAN": -2.17, "HSE06": -2.17, "PBEsol": -2.18}], "agreement": {"margin": 0.1, "all methods": {"on_each_member's_sign": {"agree": 4, "disagree": 0}, "on_each_pair's_order": {"agree": 6, "disagree": 0}}, "HSE06 against r²SCAN": {"on_each_member's_sign": {"agree": 4, "disagree": 0}, "on_each_pair's_order": {"agree": 6, "disagree": 0}, "mean_difference": 0.005, "mean_absolute_difference_as_percent_of_the_mean_size": 1.1, "mean_absolute_difference_in_changes_between_members_as_percent_of_their_mean_size": 4.3}, "PBEsol against r²SCAN": {"on_each_member's_sign": {"agree": 4, "disagree": 0}, "on_each_pair's_order": {"agree": 6, "disagree": 0}, "mean_difference": 0.0275, "mean_absolute_difference_as_percent_of_the_mean_size": 1.2, "mean_absolute_difference_in_changes_between_members_as_percent_of_their_mean_size": 3.4}}}, {"quantity": "shift from the substrate's own line, of a surface atom that the species has changed, in eV", "methods_and_checks": ["Plane-wave PAW DFT in VASP 6.6.1, as the difference of total energies with and without a core hole, corrected on a surface for the hole's periodic images. Each functional takes the same structure, which r²SCAN+rVV10 in our DFT code relaxed, mostly from a learned potential's proposal. Each element's binding energies are tied to one measured line, so the functionals' agreement on their size shows little, and it's their changes between members that test them. The runs have a frozen core, and on our test molecules r²SCAN's 2p shifts of Al, Si, P and S were on average 6 to 7% larger than all-electron PySCF's, by up to 0.6 eV, and some metals' were off by as large a share or more. A small shift whose initial- and final-state parts nearly cancel can be off by a larger one. A member with unlike atoms of an element gives the sort that its note names. Unless the quantity names an element, that atom can be of another element from one member to the next, as the one that binds comes first. Outside metals each face has its own zero, its vacuum level, so a change of binding energy between faces includes that of their potentials, and spectra wouldn't show it as it stands. Members can differ in their site and coverage, and their own records have the known errors."], "members": [{"member": "hydroxylated MgO(111), with 13.1 bridging OH per nm²", "note": "1s of surface O bonded to H, and to Si of the species; its sort is unchecked against measurements", "r²SCAN": 3.14, "HSE06": 3.2, "PBEsol": 2.93}, {"member": "hydroxylated anatase TiO₂(001), with 4.7 terminal OH per nm²", "note": "2p3/2 of surface Ti bonded to 5 O, and to Cl of the species; its sort is unchecked against measurements", "r²SCAN": -0.06, "HSE06": -0.1, "PBEsol": -0.06}, {"member": "hydroxylated monoclinic ZrO₂(-111), with 4.5 bridging OH per nm²", "note": "3d5/2 of surface Zr bonded to 6 O, and to Cl of the species; its own record has a doubt; its sort is unchecked against measurements", "r²SCAN": 0.18, "HSE06": 0.2, "PBEsol": 0.16}, {"member": "hydroxylated monoclinic HfO₂(-111), with 2.3 terminal OH and 2.3 bridging OH per nm²", "note": "4f7/2 of surface Hf bonded to 6 O, and to Cl of the species; its own record has a doubt; its sort is unchecked against measurements", "r²SCAN": 0.06, "HSE06": 0.07, "PBEsol": 0.05}], "agreement": {"margin": 0.1, "all methods": {"on_each_member's_sign": {"agree": 2, "disagree": 0, "too_close_to_tell": 2}, "on_each_pair's_order": {"agree": 6, "disagree": 0}}, "HSE06 against r²SCAN": {"on_each_member's_sign": {"agree": 2, "disagree": 0, "too_close_to_tell": 2}, "on_each_pair's_order": {"agree": 6, "disagree": 0}, "mean_difference": 0.0125, "mean_absolute_difference_as_percent_of_the_mean_size": 3.8, "mean_absolute_difference_in_changes_between_members_as_percent_of_their_mean_size": 3.2}, "PBEsol against r²SCAN": {"on_each_member's_sign": {"agree": 2, "disagree": 0, "too_close_to_tell": 2}, "on_each_pair's_order": {"agree": 6, "disagree": 0}, "mean_difference": -0.06, "mean_absolute_difference_as_percent_of_the_mean_size": 7.0, "mean_absolute_difference_in_changes_between_members_as_percent_of_their_mean_size": 6.6}}}]}